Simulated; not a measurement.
{"formula": "SrNdAl3O7", "space_group": "Cmm2", "property": "band gap", "method": {"name": "HSE06, without phonons or spin–orbit coupling", "program": "our DFT code", "known_error": "In our tests on crystals other than halides to which it gave 4 to 6 eV, HSE06 missed 14 measured band gaps by 0.4 eV on average, nearly always too narrow, and 28 edges of absorption by as much, either way."}, "notes": ["Real 4f levels can lie within the gap, and absorb light below it.", "Coordinates of k are in the reciprocal axes of the conventional cell.", "The remaining notes are on the crystal's structure and ground state.", "Nd is calculated as trivalent, with its 4f electrons held in the core, so their moment and levels are left out. Its PAW file is pslibrary's, regenerated with an added f projector that was set by agreement with VASP."], "values": {"band_gap_eV": 5.97, "gap_type": "indirect", "valence_top_at": "zone-boundary point k = (0, 1, 0.5)", "conduction_bottom_at": "Γ", "least_direct_gap_eV": 6.22, "least_direct_gap_at": "Γ"}, "structure": {"cell": {"a": 11.104, "b": 11.108, "c": 5.187}, "sites": [["Sr", "4e", 0, 0.1607, 0], ["Nd", "4d", 0.3381, 0, 0.0206], ["Al", "4c", 0.25, 0.25, 0.5074], ["Al", "4d", 0.1451, 0, 0.4706], ["Al", "4e", 0, 0.3581, 0.5488], ["O", "2a", 0, 0, 0.3487], ["O", "2b", 0, 0.5, 0.699], ["O", "4d", 0.1525, 0, 0.8028], ["O", "4e", 0, 0.369, 0.2144], ["O", "8f", 0.1262, 0.2922, 0.6973], ["O", "8f", 0.2158, 0.1234, 0.3138]], "relaxed_in": "r²SCAN", "starting_structure": "a calculated one from the Materials Project"}, "ground_state": {"method": "r²SCAN", "program": "our DFT code", "energy_above_hull_meV_per_atom": 6, "band_gap_eV": 4.97, "magnetic_order_without_4f_moments": "none"}, "run_times": {"this_property": ["Our DFT code, HSE06 single point (24 atoms, 16 k-points): 47 s on 16 vCPUs (Intel Xeon)."]}}